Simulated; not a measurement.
{"title": "Electromigration barriers: the Al adatom on Ru2Al3(112)", "crystal": {"formula": "Ru2Al3", "structure": "Os2Al3 type", "space group": "I4/mmm (139)", "r²SCAN conventional cell's edges in Å, and its angles": [3.077, 3.077, 14.286, 90.0, 90.0, 90.0]}, "face": "An ideal cut, bare and relaxed, with no search for a reconstruction or segregation. It has Al and Ru outermost. Of this plane's 5 ideal cuts it's the lowest in r²SCAN, at the exact composition. Those cuts are all between whole layers. A face with only part of its top layer wasn't among them, and can be lower.", "method": "Plane-wave PAW DFT, in a periodic slab of 92 atoms, 8.9 Å thick, with its lowest layers held, about 15 Å of vacuum and a dipole correction, at the perfect crystal's lattice at 0 K, with no spin–orbit coupling or zero-point energy. The learned potential PET-MAD proposed the starting structures, and gives none of the values. Structures and vibrations are r²SCAN's, without spin, with 0.25 eV of Gaussian smearing and k-points about 0.21 Å⁻¹ apart. Energies are single points on an interpolated mesh that is twice as fine, extrapolated from 0.15 eV of smearing to none, each with a search for lower electronic and magnetic states at 0.27 Å⁻¹. PBEsol and RPBE take those structures, scaled to their own volumes of the crystal. The smooth cutoff's middle is 450 eV in r²SCAN and 360 eV in the others. The vibrations of the saddle of hop 5 were run separately, in 5 minutes on an H100, and aren't among its listed runs.", "lab_check": "This method missed its lab check. The main method differed from 11 measured barriers of a metal's own adatom, on faces of Al, Cu, Ir, Rh and W, by 22% on average (9 too high), and gave no value for 1 more. Our limit for passing is 20%. Vacancies, formation energies and compounds' faces are unchecked.", "our_tests": "In r²SCAN, on pure metals, larger slabs moved 47 defects' easiest barriers on average by 5% of their mean size (0.29 eV at most, and 8 by over 10%), their formation energies by 10% (0.22 eV, and 22), and 39 activation energies by 4% (0.28 eV, and 7). Denser k-points moved barriers and activation energies by under 1% on average, and δD's prefactor by up to twofold. Compounds' faces weren't tested so. A search can miss a lower form or route. ", "about": "As this defect travels it carries 1 Al atom with it. A migration barrier is the highest saddle of the lowest route found on which the defect advances without end, over the lowest form that has the same atoms, which needn't lie on that route. How much it carries depends on its number too, so the activation energy adds its formation energy, with atoms taken from or given to the bulk. That is an effective energy at 300 °C, with the chemical potentials that the bulk's single defects set at the exact composition. δD is its number per area in equilibrium, with its vibrations' entropy, times its diffusion coefficient and an atom's volume, on a terrace with no steps or thermal expansion. Neither δD nor the activation energy is given where it forms for under 0.15 eV in this slab, since a face with so cheap a defect wouldn't stay as it was cut. Rates are from classical harmonic transition-state theory, with the forms in equilibrium with each other, and are poor for barriers under about 0.15 eV. All methods use r²SCAN's vibrations of all the free atoms, in which any mode under 0.9 THz counts as that, but for a saddle's unstable one. Diffusion is that of a walk on the listed hops. A hop with no prefactor of its own takes that of r²SCAN's limiting one, and a form with no vibrations of its own takes the entropy of r²SCAN's lowest. The walk's count of parallel paths can be threefold off. The temperatures stand for a working chip, an accelerated test and the hottest step in making its wiring, at zero pressure. The current's force isn't calculated here. Lengths are in Å, volumes in Å³, charges in e and moments in μB. Bader charges are rough, and are left out where the program found their basins unstable.", "search": {"about": "The potential tried the extra atom's hops, alone and in exchange with a neighbour. The defect could have at most two further misplaced atoms or empty sites, within about 5 Å, and no deeper than 1.6 Å. That width left out its displaced neighbours. A second search, from another seed, went on from the first. It sought no saddle over 7 eV. r²SCAN screened the likely hops by single points, and refined the lowest routes by climbing-image elastic bands.", "on the potential": {"forms": 9, "elastic bands": 91}, "in r²SCAN": {"single points": 14, "relaxations": 5, "elastic bands": 6}}, "effective formation energy of its lowest form, eV": {"r²SCAN": -0.09, "PBEsol": -0.03, "RPBE": 0.03, "spread": "0.12 eV, or 240% of their mean size"}, "supercell": [[8.7033, -7.467, 0.0], [8.7033, 7.467, 0.0], [0.0, 0.0, 24.0]], "top layers of the clean face, in r²SCAN": {"Al": {"mean Bader charge": 1.48}, "Ru": {"mean Bader charge": -2.79}}, "forms, with energies over each method's lowest": [{"form": 1, "energy, eV": {"r²SCAN": 0.0, "PBEsol": 0.0, "RPBE": 0.0}, "in r²SCAN": {"parts": [{"part": "Al adatom", "height over the top": 0.39, "straight beneath": "Ru, 8.9 down", "neighbours": {"Al": "1 at 2.54, 1 at 2.61, 2 at 2.62", "Ru": "1 at 2.64, 2 at 2.82"}}], "structure": {"elements, in order": "Al24Ru16Al33Ru20", "positions": [[8.7033, -0.1135, 6.5], [8.7033, -4.9309, 7.3071], [8.7033, -2.2813, 8.1142], [10.8791, -0.7475, 8.5814], [10.8791, -5.565, 9.3885], [10.8791, -2.9154, 10.1956], [13.0549, -0.1135, 6.5], [4.3516, 2.5361, 7.3071], [13.0549, -2.2813, 8.1142], [15.2308, -0.7475, 8.5814], [6.5275, 1.902, 9.3885], [6.5275, 4.5516, 10.1956], [8.7033, 7.3535, 6.5], [8.7033, 2.5361, 7.3071], [8.7033, 5.1857, 8.1142], [2.1758, -0.7475, 8.5814], [10.8791, 1.902, 9.3885], [10.8791, 4.5516, 10.1956], [4.3516, -0.1135, 6.5], [13.0549, 2.5361, 7.3071], [4.3516, -2.2813, 8.1142], [6.5275, -0.7475, 8.5814], [6.5275, -5.565, 9.3885], [6.5275, -2.9154, 10.1956], [2.1758, 1.09, 6.8666], [10.8791, -3.4849, 7.7476], [8.7033, -7.011, 8.948], [8.7033, -4.1189, 9.829], [6.5275, 1.09, 6.8666], [6.5275, 3.9821, 7.7476], [4.3516, 0.456, 8.948], [4.3516, 3.3481, 9.829], [10.8791, 1.09, 6.8666], [10.8791, 3.9821, 7.7476], [8.7033, 0.456, 8.948], [8.7033, 3.3481, 9.829], [15.2308, 1.09, 6.8666], [6.5275, -3.4849, 7.7476], [13.0549, 0.456, 8.948], [13.0549, 3.3481, 9.829], [8.7016, -1.3868, 10.6452], [8.701, -6.1854, 11.4965], [8.7098, -3.5238, 12.2963], [10.879, -1.9781, 12.7047], [2.1759, 0.5883, 13.3143], [10.879, -4.0024, 14.3987], [8.7045, -2.6759, 14.9049], [8.6234, -7.5096, 15.4388], [13.0566, -1.3868, 10.6451], [4.354, 1.2818, 11.4966], [13.0483, -3.5238, 12.2961], [6.5242, 5.4277, 12.7302], [6.4992, 0.6508, 13.5406], [6.5055, 3.2916, 14.4993], [13.0537, -2.6759, 14.9046], [4.4316, -0.0424, 15.4389], [8.6949, 6.0805, 10.6469], [8.6989, 1.2846, 11.4845], [8.6964, 3.9422, 12.2696], [10.8792, 5.4059, 12.7566], [10.8789, 0.6676, 13.4894], [10.879, 3.2739, 14.4916], [8.7249, 4.7307, 14.8842], [8.6386, 0.043, 15.3838], [4.36, -1.3866, 10.6469], [13.0592, 1.2846, 11.4845], [4.3586, -3.5249, 12.2696], [6.5306, -2.0392, 12.73], [15.2588, 0.6507, 13.5403], [6.5494, -4.1751, 14.4989], [4.3296, -2.7363, 14.8843], [13.1191, 0.0428, 15.3837], [2.1758, 1.2478, 15.7688], [10.8791, -0.1614, 11.0009], [10.879, -4.7212, 11.9138], [8.6936, -0.8186, 13.0506], [8.7922, -5.3507, 14.0908], [10.879, -1.3449, 15.0983], [15.2315, -0.1741, 11.0148], [6.5085, 2.7356, 11.9396], [13.0645, -0.8186, 13.0505], [4.2627, 2.1164, 14.0907], [15.2344, -1.4434, 15.1162], [2.1758, -0.1952, 10.9769], [10.8792, 2.7498, 11.9209], [8.7015, 6.6334, 13.067], [8.6932, 2.1082, 13.9926], [2.1758, -1.3244, 15.1567], [6.5266, -0.1741, 11.0148], [6.5464, -4.7314, 11.9395], [4.3534, -0.8336, 13.067], [13.0649, 2.108, 13.9927], [6.5237, -1.4439, 15.1161]]}}}, {"form": 2, "energy, eV": {"r²SCAN": 1.19, "PBEsol": 1.05, "RPBE": 0.94}, "in r²SCAN": {"parts": [{"part": "Al adatom", "height over the top": 1.88, "straight beneath": "Al, 8.7 down", "neighbours": {"Ru": "1 at 2.28", "Al": "2 at 2.96"}}]}}, {"form": 3, "energy, eV": {"r²SCAN": 1.26, "PBEsol": 1.16, "RPBE": 1.06}, "in r²SCAN": {"parts": [{"part": "Al adatom", "height over the top": 0.91, "straight beneath": "Al, 9.0 down", "neighbours": {"Ru": "1 at 2.38", "Al": "1 at 2.73, 1 at 2.80, 2 at 2.94"}, "moment": 0.39}]}}], "hops, with energies likewise": [{"hop": 1, "from form": 1, "to form": 1, "moves": ["Al goes 2.48 Å, from off the sites to Al's site", "Al goes 2.48 Å, from Al's site to off the sites"], "saddle, eV": {"r²SCAN": 0.92, "PBEsol": 0.82, "RPBE": 0.74}, "r²SCAN Vineyard prefactor from form 1, THz": 7.9}, {"hop": 2, "from form": 2, "to form": 1, "moves": ["Al goes 2.48 Å"], "saddle, eV": {"r²SCAN": 1.2, "PBEsol": 1.05, "RPBE": 0.94}}, {"hop": 3, "from form": 3, "to form": 1, "moves": ["Al goes 2.59 Å"], "saddle, eV": {"r²SCAN": 1.34, "PBEsol": 1.24, "RPBE": 1.13}}, {"hop": 4, "from form": 3, "to form": 2, "moves": ["Al goes 4.8 Å"], "saddle, eV": {"r²SCAN": 1.71, "PBEsol": 1.6, "RPBE": 1.48}, "r²SCAN Vineyard prefactor from form 1, THz": 38.0}, {"hop": 5, "from form": 1, "to form": 2, "moves": ["Al goes 4.34 Å, from Al's site to off the sites", "Al goes 2.37 Å, from off the sites to Al's site"], "saddle, eV": {"r²SCAN": 1.75, "PBEsol": 1.64, "RPBE": 1.49}, "r²SCAN Vineyard prefactor from form 1, THz": 54.0}], "directions": {"along [-110]": {"the hops in one period of r²SCAN's route, each in some orientation and sense": [1], "limiting hop": {"r²SCAN": 1, "PBEsol": 1, "RPBE": 1}, "migration barrier, eV": {"r²SCAN": 0.92, "PBEsol": 0.82, "RPBE": 0.74, "spread": "0.18 eV, or 22% of their mean size"}, "rates": {"r²SCAN unstable mode, i THz": 2.8, "r²SCAN Vineyard prefactor from form 1, in the fixed cell, THz": 7.9, "log10 of the passages over one such saddle each way, per second, over the number of defects in the lowest form": {"100 °C": {"r²SCAN": 0.4, "PBEsol": 1.8, "RPBE": 2.8, "spread": 2.4}, "300 °C": {"r²SCAN": 4.8, "PBEsol": 5.7, "RPBE": 6.4, "spread": 1.6}, "400 °C": {"r²SCAN": 6.0, "PBEsol": 6.8, "RPBE": 7.3, "spread": 1.3}}}, "log10 of the defect's own diffusion coefficient at 300 °C, in cm²/s": {"r²SCAN": -9.9, "PBEsol": -9.0, "RPBE": -8.4}, "limiting saddle, in r²SCAN": {"moving atoms": [{"element": "Al", "off the straight line": 0.11, "neighbours": {"Ru": "1 at 2.43, 1 at 2.53", "Al": "1 at 2.56, 1 at 2.64, 2 at 3.00"}, "Bader charge": 1.19}, {"element": "Al", "off the straight line": 0.11, "neighbours": {"Ru": "1 at 2.43, 1 at 2.53", "Al": "1 at 2.56, 1 at 2.64, 2 at 3.00"}, "Bader charge": 1.19}], "structure": {"elements, in order": "Al24Ru16Al33Ru20", "positions": [[8.7033, -0.1135, 6.5], [8.7033, -4.9309, 7.3071], [8.7033, -2.2813, 8.1142], [10.8791, -0.7475, 8.5814], [10.8791, -5.565, 9.3885], [10.8791, -2.9154, 10.1956], [13.0549, -0.1135, 6.5], [4.3516, 2.5361, 7.3071], [13.0549, -2.2813, 8.1142], [15.2308, -0.7475, 8.5814], [6.5275, 1.902, 9.3885], [6.5275, 4.5516, 10.1956], [8.7033, 7.3535, 6.5], [8.7033, 2.5361, 7.3071], [8.7033, 5.1857, 8.1142], [2.1758, -0.7475, 8.5814], [10.8791, 1.902, 9.3885], [10.8791, 4.5516, 10.1956], [4.3516, -0.1135, 6.5], [13.0549, 2.5361, 7.3071], [4.3516, -2.2813, 8.1142], [6.5275, -0.7475, 8.5814], [6.5275, -5.565, 9.3885], [6.5275, -2.9154, 10.1956], [2.1758, 1.09, 6.8666], [10.8791, -3.4849, 7.7476], [8.7033, -7.011, 8.948], [8.7033, -4.1189, 9.829], [6.5275, 1.09, 6.8666], [6.5275, 3.9821, 7.7476], [4.3516, 0.456, 8.948], [4.3516, 3.3481, 9.829], [10.8791, 1.09, 6.8666], [10.8791, 3.9821, 7.7476], [8.7033, 0.456, 8.948], [8.7033, 3.3481, 9.829], [15.2308, 1.09, 6.8666], [6.5275, -3.4849, 7.7476], [13.0549, 0.456, 8.948], [13.0549, 3.3481, 9.829], [8.7082, -1.3863, 10.6394], [8.6863, -6.1859, 11.4777], [8.6924, -3.514, 12.2593], [10.8863, -2.044, 12.7447], [2.1015, 0.627, 13.3611], [10.8739, -4.1792, 14.4968], [8.7294, -2.7442, 14.8538], [8.8303, -7.4081, 15.3902], [13.0549, -1.3924, 10.6432], [4.3516, 1.2904, 11.5032], [13.0549, -3.524, 12.289], [6.5202, 5.423, 12.7446], [6.6016, 0.6269, 13.361], [6.5325, 3.2879, 14.4968], [13.0548, -2.6771, 14.8776], [5.671, 0.6994, 15.7469], [8.6984, 6.0807, 10.6394], [8.7202, 1.2811, 11.4777], [8.7141, 3.953, 12.2592], [10.9048, 5.4384, 12.7495], [10.8646, 0.6473, 13.5078], [10.8955, 3.3064, 14.4657], [8.6771, 4.7228, 14.8538], [8.5761, 0.0589, 15.3902], [4.3516, -1.3716, 10.7123], [13.0549, 1.2747, 11.4791], [4.3516, -3.5454, 12.2843], [6.5016, -2.0286, 12.7495], [15.2452, 0.6473, 13.5079], [6.5109, -4.1606, 14.4657], [4.3516, -2.626, 14.8887], [13.0549, 0.0115, 15.3913], [3.0323, 0.6993, 15.7469], [10.8829, -0.1822, 11.0107], [10.8878, -4.7215, 11.9292], [8.7143, -0.8431, 13.051], [8.7004, -5.3479, 13.9812], [10.8613, -1.3737, 15.1187], [15.227, -0.1822, 11.0107], [6.5187, 2.7455, 11.9293], [13.0549, -0.8309, 13.0522], [4.3516, 2.1353, 14.139], [15.2483, -1.3739, 15.1187], [2.1739, -0.1806, 10.9914], [10.8859, 2.7378, 11.9162], [8.6922, 6.624, 13.051], [8.706, 2.1191, 13.9811], [2.1036, -1.4753, 15.1699], [6.5293, -0.1806, 10.9914], [6.5206, -4.7293, 11.9161], [4.3516, -0.7503, 13.1646], [13.0549, 2.0771, 13.9936], [6.5996, -1.4753, 15.1698]]}}}, "across [-110]": {"the hops in one period of r²SCAN's route, each in some orientation and sense": [4, 2, 3], "limiting hop": {"r²SCAN": 4, "PBEsol": 4, "RPBE": 4}, "migration barrier, eV": {"r²SCAN": 1.71, "PBEsol": 1.6, "RPBE": 1.48, "spread": "0.23 eV, or 14% of their mean size"}, "rates": {"r²SCAN unstable mode, i THz": 2.5, "r²SCAN Vineyard prefactor from form 1, in the fixed cell, THz": 38.0, "log10 of the passages over one such saddle each way, per second, over the number of defects in the lowest form": {"100 °C": {"r²SCAN": -9.5, "PBEsol": -8.0, "RPBE": -6.4, "spread": 3.1}, "300 °C": {"r²SCAN": -1.4, "PBEsol": -0.5, "RPBE": 0.6, "spread": 2.0}, "400 °C": {"r²SCAN": 0.8, "PBEsol": 1.6, "RPBE": 2.5, "spread": 1.7}}}, "log10 of the defect's own diffusion coefficient at 300 °C, in cm²/s": {"r²SCAN": -15.3, "PBEsol": -14.3, "RPBE": -13.2}, "limiting saddle, in r²SCAN": {"moving atoms": [{"element": "Al", "off the straight line": 0.54, "neighbours": {"Al": "2 at 2.53", "Ru": "1 at 2.61, 1 at 2.99"}, "Bader charge": 0.65}], "structure": {"elements, in order": "Al24Ru16Al33Ru20", "positions": [[8.7033, -0.1135, 6.5], [8.7033, -4.9309, 7.3071], [8.7033, -2.2813, 8.1142], [10.8791, -0.7475, 8.5814], [10.8791, -5.565, 9.3885], [10.8791, -2.9154, 10.1956], [13.0549, -0.1135, 6.5], [4.3516, 2.5361, 7.3071], [13.0549, -2.2813, 8.1142], [15.2308, -0.7475, 8.5814], [6.5275, 1.902, 9.3885], [6.5275, 4.5516, 10.1956], [8.7033, 7.3535, 6.5], [8.7033, 2.5361, 7.3071], [8.7033, 5.1857, 8.1142], [2.1758, -0.7475, 8.5814], [10.8791, 1.902, 9.3885], [10.8791, 4.5516, 10.1956], [4.3516, -0.1135, 6.5], [13.0549, 2.5361, 7.3071], [4.3516, -2.2813, 8.1142], [6.5275, -0.7475, 8.5814], [6.5275, -5.565, 9.3885], [6.5275, -2.9154, 10.1956], [2.1758, 1.09, 6.8666], [10.8791, -3.4849, 7.7476], [8.7033, -7.011, 8.948], [8.7033, -4.1189, 9.829], [6.5275, 1.09, 6.8666], [6.5275, 3.9821, 7.7476], [4.3516, 0.456, 8.948], [4.3516, 3.3481, 9.829], [10.8791, 1.09, 6.8666], [10.8791, 3.9821, 7.7476], [8.7033, 0.456, 8.948], [8.7033, 3.3481, 9.829], [15.2308, 1.09, 6.8666], [6.5275, -3.4849, 7.7476], [13.0549, 0.456, 8.948], [13.0549, 3.3481, 9.829], [8.7004, -1.3948, 10.6396], [8.7043, -6.1905, 11.501], [8.7021, -3.5327, 12.2791], [10.8706, -2.043, 12.7449], [2.1779, 0.6465, 13.53], [10.8369, -4.207, 14.5289], [8.7056, -2.7134, 14.8754], [8.6112, -7.4735, 15.409], [13.0585, -1.3832, 10.6378], [4.3454, 1.2697, 11.5021], [13.0644, -3.5559, 12.2373], [6.5138, 5.4621, 12.724], [6.5293, 0.6244, 13.5178], [6.6312, 3.299, 14.2423], [12.8913, -2.6128, 14.6918], [4.3709, 0.0108, 15.4142], [8.7013, 6.0856, 10.6523], [8.7193, 1.2645, 11.467], [8.7064, 3.9465, 12.2789], [10.8803, 5.4385, 12.7415], [10.888, 0.6591, 13.4727], [10.8791, 3.306, 14.4828], [8.7291, 4.7202, 14.9495], [8.6113, 0.0276, 15.3752], [4.3495, -1.3796, 10.6512], [13.0495, 1.2985, 11.4701], [4.3488, -3.5196, 12.2679], [6.5231, -2.0517, 12.7392], [15.2332, 0.6465, 13.5473], [6.525, -4.1912, 14.5214], [4.3368, -2.7282, 14.8835], [13.1397, 0.0624, 15.392], [5.5386, 3.6916, 16.4861], [10.8824, -0.1865, 11.0075], [10.8917, -4.7321, 11.949], [8.6949, -0.8473, 13.045], [8.6982, -5.3776, 14.0136], [10.8308, -1.2969, 15.1096], [15.2297, -0.1723, 11.0161], [6.5273, 2.7042, 11.8769], [13.0608, -0.7915, 13.0502], [4.3947, 2.1983, 14.164], [15.1437, -1.6761, 15.221], [2.1719, -0.1721, 11.0208], [10.8823, 2.749, 11.9116], [8.6818, 6.6158, 13.086], [8.7463, 2.0637, 13.9526], [2.1696, -1.3975, 15.1218], [6.5251, -0.1839, 11.0119], [6.5252, -4.7268, 11.9293], [4.354, -0.8084, 13.0745], [13.0501, 2.1191, 13.9946], [6.5129, -1.4428, 15.1279]]}}}}, "for reference, copper's adatom on (111), calculated alike": {"migration barrier, eV": {"r²SCAN": 0.05, "PBEsol": 0.05, "RPBE": 0.05}, "activation energy, with its formation, eV": {"r²SCAN": 0.94, "PBEsol": 0.99, "RPBE": 0.75}}, "doubts": ["In r²SCAN the Ru vacancy on (112) forms for under 0.15 eV, so in equilibrium this face wouldn't stay as it was cut.", "Some of these results are doubtful; see the notes after them."], "notes_on_the_results": {"doubts": ["The search found other magnetic states, lower by up to 0.03 eV in r²SCAN. Their energies are used, but their structures weren't relaxed again. r²SCAN tends to overstate metals' magnetism.", "In r²SCAN the Al adatom on (112) forms for under 0.15 eV, so in equilibrium this face wouldn't stay as it was cut.", "Among the single defects, which set the chemical potentials: The search found other magnetic states, lower by up to 0.53 eV in r²SCAN, 0.19 eV in PBEsol and 0.26 eV in RPBE. Their energies are used, but their structures weren't relaxed again. r²SCAN tends to overstate metals' magnetism."]}, "run_times": ["r²SCAN relaxation of the crystal, and its stresses in each functional, in the DFT code (5 atoms): 140 s on 16 vCPUs (AMD EPYC).", "r²SCAN relaxation of the clean face in the DFT code (23 atoms): 13 s on 16 vCPUs (AMD EPYC).", "r²SCAN relaxation, 6 runs (92 to 93 atoms): 9 to 18 s each on one H100.", "r²SCAN single point, with a search for lower electronic states, in the DFT code, 9 runs (92 to 93 atoms): 22 to 46 s each on one H100.", "PBEsol single point, with a search for lower electronic states, in the DFT code, 9 runs (92 to 93 atoms): 14 to 20 s each on one H100.", "RPBE single point, with a search for lower electronic states, in the DFT code, 9 runs (92 to 93 atoms): 14 to 20 s each on one H100.", "r²SCAN vibrations in the DFT code (92 atoms): 74 s on one H100.", "search for forms and paths on a learned potential, 2 runs (93 atoms): 890 to 1,058 s each on 16 vCPUs (AMD EPYC, Intel Xeon).", "r²SCAN single points on proposed structures in the DFT code, 4 runs (93 atoms): 9 to 16 s each on one H100.", "r²SCAN climbing-image elastic band in the DFT code, 6 runs (93 atoms): 26 to 50 s each on one H100.", "r²SCAN vibrations, for some of the atoms, in the DFT code, 10 runs (93 atoms): 82 to 130 s each on one H100."]}